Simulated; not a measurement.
{"title": "Al(CH₃)₃(g) + H* → Al(CH₃)₂* + CH₄(g), at a surface Si atom at a step's edge on H-covered 4H-SiC(000-1) with bilayer steps", "sort": "exchange with a surface group", "process": "epitaxy on 4H-SiC from the vapour, or its doping, pretreatment or contamination", "equation": "Al(CH₃)₃(g) + H* → Al(CH₃)₂* + CH₄(g)", "surface": "H-covered 4H-SiC(000-1) with bilayer steps: the face that ends in C, with a strip of the top bilayer, four zigzag chains wide, that runs along ⟨11-20⟩ and repeats every eight. The slab is two atomic layers thinner between the strips. The site is at the edge that ends in atoms with one dangling bond each. At the other edge, a top atom of Si is bonded to the lower terrace, and one of C bears two H. The terraces are far narrower than an off-axis wafer's, and only one of the polytype's two sorts of bilayer is on top. Each dangling bond bears H. The site is a surface Si atom at a step's edge. In the equation, * marks a group on the surface.", "molecules": ["trimethylaluminium"], "series": [{"series": "exchange with a surface group, as the face changes (reaction: Al(CH₃)₃(g) + H* → Al(CH₃)₂* + CH₄(g); crystal: 4H-SiC; cover of the other sites: H)", "what_changes": "the face", "here": "(000-1) with bilayer steps, at a surface Si atom at a step's edge"}, {"series": "exchange with a surface group, as the reaction changes (crystal: 4H-SiC; face: (000-1) with bilayer steps; cover of the other sites: H; at a surface Si atom at a step's edge)", "what_changes": "the reaction", "here": "Al(CH₃)₃(g) + H* → Al(CH₃)₂* + CH₄(g)"}], "method": {"slab": "The slab has 6 atomic layers, and was built at the bulk's r²SCAN+rVV10 lattice constants. Its lowest two layers are held, as is the underside's ending of H. The top's reconstruction and cover were chosen, and weren't tested against others. For this record DFT relaxed all but the 96 held atoms of the slab's 232 (Si₈₀C₈₀H₇₂), in a periodic cell of 12.30 by 21.30 Å at 90° (2.62 nm²) that is 22.5 Å high.", "dft": "Plane-wave PAW DFT in our DFT code, with a cutoff of 510 eV (around which the plane waves fade out), the single k-point (0.25, 0.25), Gaussian smearing of 0.02 eV and a dipole correction. Each gas is one molecule in a box, at the same cutoff. Structures were converged on r²SCAN+rVV10's own forces, to 0.03 eV/Å unless a doubt says otherwise, by our optimiser, in which a learned potential only chooses the next point. Each energy is then a single point with a search for lower electronic states, magnetic ones included. The values in HSE06-D3(BJ), rev-vdW-DF2, RPBE and ωB97M-V are such single points on r²SCAN+rVV10's structures, and not those methods' own minima or saddles. RPBE has no dispersion term, so can put a state that dispersion binds, as it does a large adsorbed molecule, far too high.", "search": "Paths were searched with the potential PET-MAD (PET-MAD-S 1.6, learned from r²SCAN without spin), with D3(BJ) added. From 1 choice of reacting atoms it relaxed 103 poses with the bonds half made, tried to climb from 9 of them to saddles, and drove the bonds from 10 other starts, and found 19 paths, repeats included. 3 of the lowest paths were then tried in DFT. The record gives one that runs downhill from the gas if there is one, and otherwise the lowest, preferring those without side reactions. Each saddle has a negative curvature in DFT, and was followed down on both sides. A lower path, or another reaction altogether, may exist. Any barrier between the gas and the path's start wasn't searched for in DFT.", "clusters": "A value “on a cluster” is the slab's in ωB97M-V, plus the named method's less ωB97M-V's on C6H19AlSi, which is cut from each structure around the reacting atoms, with H on its 7 cut bonds. A gas is its own cluster. Those runs are our DFT code's, all-electron and scalar-relativistic, with the functionals in x2c-TZVPPall with added diffuse functions, and with no counterpoise correction. CCSD(T) is on restricted Hartree–Fock orbitals, with a frozen core and frozen natural orbitals, in x2c-TZVPPall, and MP2 adds the step to x2c-QZVPPall with diffuse functions, without extrapolating. Whatever the cluster leaves out, such as most of a molecule's binding by dispersion, stays the hybrid's. As a test of the cut, the change from r²SCAN+rVV10 to ωB97M-V in the barrier differs by 0.02 eV between cluster and slab, or 1% of that value.", "zero_point_terms": "They are harmonic, from the vibrations of 20 atoms at and around the reacting bonds, with all the others held. Each is for r²SCAN+rVV10's own states, and needn't suit a method whose value is between others.", "warnings": "The optimiser's points go through the program's interface for dynamics, which can warn of a trajectory's energy whenever the search jumps to an unrelated structure. A real change of electronic state at a given structure shows against its single point, and is then listed as a doubt."}, "known_errors": ["This sort of step hasn't been checked against measurements. Where 17 of our saddles' energies from the gas were set against experiments, mostly for small molecules on silicon and metals, r²SCAN+rVV10 was off by 0.38 eV on average (70% of their mean size), and too low in 16. On the same structures the error was 0.30 eV (55%) in rev-vdW-DF2, 0.28 eV (51%) in RPBE.", "In 94 random steps of this kind, a second search with two to four times the tries found a path more than 0.1 eV lower, or one with no barrier, in 6, where barriers averaged 1.0 eV. Six slower ones hadn't ended, and neither search can find a mechanism that wasn't among its routes.", "On our structures, mostly of non-metals, VASP's single points repeated 133 of r²SCAN+rVV10's barriers to 0.008 eV on average (1% of their mean size), and 159 reaction energies to 0.012 eV (1%). A finer k-mesh moved such values by under 0.01 eV on average (under 1%), and by 0.17 eV at most.", "Energies are electronic ones, extrapolated to no smearing, with no zero-point, thermal or entropy terms and no spin–orbit coupling. They hold for this slab and coverage, and the slab's size wasn't varied for this case."], "reacting_bonds": {"site_and_mechanism": "the two bonds swap partners", "bonds_to_form": ["Al233–Si19", "C234–H231"], "bonds_to_break": ["Al233–C234", "Si19–H231"]}, "outcome": "One saddle was found on the path.", "values": [{"quantity": "barrier", "definition": "The energy of the saddle less that of the path's start.", "eV": {"r²SCAN+rVV10": 1.8, "CCSD(T) on a cluster": 2.06, "HSE06-D3(BJ)": 1.83, "rev-vdW-DF2": 1.75, "RPBE": 1.87, "ωB97M-V": 2.1}, "agreement": "The slab's 4 methods with dispersion span 0.35 eV, or 19% of r²SCAN+rVV10's value.", "zero_point_term_to_add_eV": {"r²SCAN+rVV10": -0.01}}, {"quantity": "saddle's energy from the gas", "definition": "The energy of the saddle less that of the reactants apart. It's negative where the saddle lies below the gas's level.", "eV": {"r²SCAN+rVV10": 1.08, "CCSD(T) on a cluster": 1.3, "HSE06-D3(BJ)": 0.95, "rev-vdW-DF2": 1.08, "RPBE": 2.0, "ωB97M-V": 1.34}, "agreement": "The slab's 4 methods with dispersion agree on the sign, and span 0.39 eV, or 36% of r²SCAN+rVV10's value. RPBE, without dispersion, has the same sign as r²SCAN+rVV10.", "zero_point_term_to_add_eV": {"r²SCAN+rVV10": 0.03}}, {"quantity": "reverse barrier", "definition": "The energy of the saddle less that of the path's end.", "eV": {"r²SCAN+rVV10": 1.38, "CCSD(T) on a cluster": 1.69, "HSE06-D3(BJ)": 1.47, "rev-vdW-DF2": 1.39, "RPBE": 1.61, "ωB97M-V": 1.65}, "agreement": "The slab's 4 methods with dispersion span 0.27 eV, or 20% of r²SCAN+rVV10's value.", "zero_point_term_to_add_eV": {"r²SCAN+rVV10": -0.09}}, {"quantity": "largest rise", "definition": "Each method's own largest rise from one state to a later one, between the reactants and the products, among the states that it calculated. In r²SCAN+rVV10 it's from the path's start to the saddle.", "eV": {"r²SCAN+rVV10": 1.8, "CCSD(T) on a cluster": 2.06, "HSE06-D3(BJ)": 1.83, "rev-vdW-DF2": 1.75, "RPBE": 2.0, "ωB97M-V": 2.1}, "agreement": "The slab's 4 methods with dispersion span 0.35 eV, or 19% of r²SCAN+rVV10's value.", "zero_point_term_to_add_eV": {"r²SCAN+rVV10": -0.01}}, {"quantity": "adsorption energy", "definition": "The energy of the path's start less that of the reactants apart. It's negative where the gas binds, before it reacts. Only places near the reacting sites were searched.", "eV": {"r²SCAN+rVV10": -0.72, "CCSD(T) on a cluster": -0.76, "HSE06-D3(BJ)": -0.88, "rev-vdW-DF2": -0.68, "RPBE": 0.13, "ωB97M-V": -0.77}, "agreement": "The slab's 4 methods with dispersion agree on the sign, and span 0.20 eV, or 28% of r²SCAN+rVV10's value. RPBE, without dispersion, has the opposite sign to r²SCAN+rVV10.", "zero_point_term_to_add_eV": {"r²SCAN+rVV10": 0.04}}, {"quantity": "reaction energy", "definition": "The energy of the products apart less that of the reactants apart. It's negative where the step releases energy. The surface after was relaxed from this path's end, and may not be in its lowest form.", "eV": {"r²SCAN+rVV10": -0.15, "CCSD(T) on a cluster": -0.21, "HSE06-D3(BJ)": -0.35, "rev-vdW-DF2": -0.19, "RPBE": 0.25, "ωB97M-V": -0.13}, "agreement": "The slab's 4 methods with dispersion agree on the sign, and span 0.22 eV, or 147% of r²SCAN+rVV10's value. RPBE, without dispersion, has the opposite sign to r²SCAN+rVV10.", "zero_point_term_to_add_eV": {"r²SCAN+rVV10": 0.07}}, {"quantity": "reaction energy before anything leaves", "definition": "The energy of the path's end less that of the reactants apart.", "eV": {"r²SCAN+rVV10": -0.3, "CCSD(T) on a cluster": -0.39, "HSE06-D3(BJ)": -0.52, "rev-vdW-DF2": -0.32, "RPBE": 0.39, "ωB97M-V": -0.32}, "agreement": "The slab's 4 methods with dispersion agree on the sign, and span 0.22 eV, or 73% of r²SCAN+rVV10's value. RPBE, without dispersion, has the opposite sign to r²SCAN+rVV10.", "zero_point_term_to_add_eV": {"r²SCAN+rVV10": 0.11}}, {"quantity": "desorption energy of what leaves", "definition": "The energy of the products apart less that of the path's end. It includes the surface's relaxation afterwards, and no barrier to it was searched for.", "eV": {"r²SCAN+rVV10": 0.16, "CCSD(T) on a cluster": 0.18, "HSE06-D3(BJ)": 0.17, "rev-vdW-DF2": 0.13, "RPBE": -0.14, "ωB97M-V": 0.19}, "agreement": "The slab's 4 methods with dispersion agree on the sign, and span 0.06 eV, or 38% of r²SCAN+rVV10's value. RPBE, without dispersion, has the opposite sign to r²SCAN+rVV10.", "zero_point_term_to_add_eV": {"r²SCAN+rVV10": -0.04}}], "rate_constants": {"about": "log₁₀ of rates in s⁻¹ over one saddle at one site, by harmonic transition-state theory. Each takes its method's energies, and r²SCAN+rVV10's quantum vibrations of the atoms that the zero-point terms cover, with those under 50 cm⁻¹ raised to that. The spread is that of the methods with dispersion. It isn't the whole error, since tunnelling, other paths, anharmonic motion and the other atoms' entropy are left out. None is given where a barrier is too low for the theory, or from a molecule that the method binds by under 3kT. They haven't been checked against measurements, and aren't rates of growth or etching.", "tables": [{"of": "From the gas over the saddle. It's for a free site and an ideal gas at 1 Torr, and holds while adsorbed molecules mostly desorb again. None is given where they would mostly fill the site.", "rates": [{"celsius": 1100, "log10_per_second": {"r²SCAN+rVV10": -3.9, "CCSD(T) on a cluster": -4.8, "HSE06-D3(BJ)": -3.5, "rev-vdW-DF2": -3.9, "RPBE": -7.3, "ωB97M-V": -4.9}, "spread_in_decades": 1.4}, {"celsius": 1350, "log10_per_second": {"r²SCAN+rVV10": -3.2, "CCSD(T) on a cluster": -3.9, "HSE06-D3(BJ)": -2.8, "rev-vdW-DF2": -3.2, "RPBE": -6.0, "ωB97M-V": -4.0}, "spread_in_decades": 1.2}, {"celsius": 1600, "log10_per_second": {"r²SCAN+rVV10": -2.6, "CCSD(T) on a cluster": -3.2, "HSE06-D3(BJ)": -2.3, "rev-vdW-DF2": -2.6, "RPBE": -5.1, "ωB97M-V": -3.3}, "spread_in_decades": 1.0}]}, {"of": "From the path's start over the saddle. The molecule can desorb instead, so this doesn't rank gases by how readily they react.", "rates": [{"celsius": 1100, "log10_per_second": {"r²SCAN+rVV10": 5.6, "CCSD(T) on a cluster": 4.6, "HSE06-D3(BJ)": 5.5, "rev-vdW-DF2": 5.8, "RPBE": null, "ωB97M-V": 4.5}, "spread_in_decades": 1.3}, {"celsius": 1350, "log10_per_second": {"r²SCAN+rVV10": 6.6, "CCSD(T) on a cluster": 5.8, "HSE06-D3(BJ)": 6.5, "rev-vdW-DF2": 6.8, "RPBE": null, "ωB97M-V": 5.7}, "spread_in_decades": 1.1}, {"celsius": 1600, "log10_per_second": {"r²SCAN+rVV10": 7.4, "CCSD(T) on a cluster": 6.6, "HSE06-D3(BJ)": 7.3, "rev-vdW-DF2": 7.5, "RPBE": null, "ωB97M-V": 6.5}, "spread_in_decades": 1.0}]}]}, "states": {"about": "All of these are r²SCAN+rVV10's, unless a key names another method. An atom's number is its place in the cell, and a bonded neighbour is any atom within about 1.3 times the sum of the covalent radii, which at a saddle can be a mere contact. Energies count from the surface before the step, with any arriving gas far away. An imaginary wavenumber is from DFT's curvature along a direction that the optimiser's model gave, so its size is a lower limit. Stiff vibrations are the harmonic ones above 1300 cm⁻¹, of the atoms around the reacting bonds alone. A slab's gap and edges are those of the whole thin slab at its k-points, surface states and underside included, so they aren't the material's own. Those points omit Γ, so they can overstate even the slab's gap, and serve only to compare states. Where a molecule has no bound empty level, its LUMO is a state of its box. The dipole is the whole cell's, and is positive where its positive end is on top.", "in_order": [{"state": "the surface before the step", "is": "a minimum", "lengths_Å": {"Si19–H231": 1.5}, "stiff_vibrations_per_cm": [2134, 3007, 3008], "bonded_neighbours_Å": {"Si19": "H231 1.50, C3 1.87, C2 1.87, C47 1.88", "H231": "Si19 1.50"}, "bader_charges_e": {"Si19": 2.88, "H231": -0.71}, "gap_eV": {"r²SCAN+rVV10": 3.29, "HSE06-D3(BJ)": 3.9}, "band_edges_from_the_vacuum_eV": {"r²SCAN+rVV10": {"highest_filled": -4.54, "lowest_empty": -1.25}, "HSE06-D3(BJ)": {"highest_filled": -4.94, "lowest_empty": -1.04}}, "dipole_e_Å": 2.49}, {"state": "the arriving gas", "is": "a molecule of AlC₃H₉", "lengths_Å": {"Al233–C234": 1.95}, "bonded_neighbours_Å": {"Al233": "C242 1.95, C238 1.95, C234 1.95", "C234": "H236 1.09, H237 1.09, H235 1.10, Al233 1.95"}, "bader_charges_e": {"Al233": 2.35, "C234": -0.75}, "homo_lumo_gap_eV": {"r²SCAN+rVV10": 5.76, "HSE06-D3(BJ)": 6.41}}, {"state": "the path's start", "is": "a minimum", "energy_eV": -0.72, "lengths_Å": {"Al233–Si19": 3.37, "C234–H231": 3.02, "Al233–C234": 1.97, "Si19–H231": 1.55}, "bonded_neighbours_Å": {"Si19": "H231 1.55, C2 1.85, C3 1.85, C47 1.87", "H231": "Si19 1.55, Al233 1.97", "Al233": "C234 1.97, C242 1.97, C238 1.97, H231 1.97", "C234": "H237 1.09, H236 1.09, H235 1.10, Al233 1.97"}, "bader_charges_e": {"Si19": 2.87, "H231": -0.77, "Al233": 2.36, "C234": -0.72, "sum over the atoms from the gas": -0.01}, "gap_eV": {"r²SCAN+rVV10": 3.29, "HSE06-D3(BJ)": 3.89}, "dipole_e_Å": 2.17, "other_bonds_since_the_reactants": "H231–Al233 formed"}, {"state": "the saddle", "is": "a saddle", "energy_eV": 1.08, "lengths_Å": {"Al233–Si19": 2.75, "C234–H231": 1.54, "Al233–C234": 2.14, "Si19–H231": 2.01}, "angles_deg": {"C234–Al233–Si19": 91, "H231–Si19–Al233": 37, "Al233–C234–H231": 51, "Si19–H231–C234": 166}, "imaginary_wavenumber_per_cm": 1263, "bonded_neighbours_Å": {"Si19": "C2 1.89, C3 1.89, C47 1.91, Al233 2.75", "H231": "Al233 1.66", "Al233": "H231 1.66, C238 1.96, C242 1.96, C234 2.14, Si19 2.75", "C234": "H237 1.09, H236 1.09, H235 1.10, Al233 2.14"}, "bader_charges_e": {"Si19": 2.04, "H231": -0.26, "Al233": 2.33, "C234": -0.47}, "gap_eV": {"r²SCAN+rVV10": 3.23, "HSE06-D3(BJ)": 3.81}, "dipole_e_Å": 2.41}, {"state": "the path's end", "is": "a minimum", "energy_eV": -0.3, "lengths_Å": {"Al233–Si19": 2.48, "C234–H231": 1.09, "Al233–C234": 3.37, "Si19–H231": 3.7}, "bonded_neighbours_Å": {"Si19": "C3 1.89, C2 1.89, C47 1.91, Al233 2.48", "H231": "C234 1.09", "Al233": "C238 1.96, C242 1.97, Si19 2.48", "C234": "H235 1.09, H237 1.09, H236 1.09, H231 1.09"}, "bader_charges_e": {"Si19": 1.53, "H231": -0.02, "Al233": 2.19, "C234": 0.0}, "gap_eV": {"r²SCAN+rVV10": 3.26, "HSE06-D3(BJ)": 3.86}, "dipole_e_Å": 2.45}, {"state": "the surface after the step", "is": "a minimum", "lengths_Å": {"Al233–Si19": 2.46}, "bonded_neighbours_Å": {"Si19": "C3 1.89, C2 1.89, C47 1.90, Al233 2.46", "Al233": "C238 1.96, C242 1.97, Si19 2.46"}, "bader_charges_e": {"Si19": 1.53, "Al233": 2.18}, "gap_eV": {"r²SCAN+rVV10": 3.22, "HSE06-D3(BJ)": 3.84}, "band_edges_from_the_vacuum_eV": {"r²SCAN+rVV10": {"highest_filled": -4.57, "lowest_empty": -1.35}, "HSE06-D3(BJ)": {"highest_filled": -4.97, "lowest_empty": -1.13}}, "dipole_e_Å": 2.42}, {"state": "the leaving gas", "is": "a molecule of CH₄", "lengths_Å": {"C234–H231": 1.09}, "bonded_neighbours_Å": {"H231": "C234 1.09", "C234": "H231 1.09, H237 1.09, H236 1.09, H235 1.09"}, "bader_charges_e": {"H231": -0.01, "C234": 0.02}, "homo_lumo_gap_eV": {"r²SCAN+rVV10": 9.74, "HSE06-D3(BJ)": 10.18}}]}, "structures": {"about": "Positions in Å of the reacting groups and the atoms that hold them, with the vacuum along +z. The slab is periodic in its plane, so two bonded atoms may be printed a cell apart. The minima and saddles are r²SCAN+rVV10's.", "the path's start": "C2 4.61 9.73 13.12; C3 7.69 9.72 13.12; Si19 6.15 8.90 12.50; C47 6.15 8.87 10.63; H231 6.14 7.44 13.01; Al233 6.02 6.27 14.60; C234 7.81 5.46 14.56; H235 7.81 4.65 15.29; H236 8.07 5.00 13.60; H237 8.63 6.13 14.83; C238 4.56 5.04 14.12; H239 4.39 4.40 14.99; H240 3.60 5.51 13.88; H241 4.81 4.37 13.29; C242 5.64 7.67 15.93; H243 5.75 7.24 16.93; H244 6.32 8.53 15.89; H245 4.62 8.05 15.87", "the saddle": "C2 4.60 9.76 13.12; C3 7.69 9.73 13.13; Si19 6.14 8.82 12.57; C47 6.15 8.86 10.66; H231 6.86 7.23 13.57; Al233 5.43 6.81 14.31; C234 7.48 6.28 14.60; H235 7.11 5.65 15.43; H236 7.99 5.62 13.89; H237 8.18 6.99 15.02; C238 4.55 5.10 13.93; H239 4.52 4.55 14.87; H240 3.53 5.20 13.57; H241 5.10 4.48 13.22; C242 4.97 7.87 15.90; H243 5.04 7.23 16.78; H244 5.63 8.72 16.06; H245 3.94 8.25 15.87", "the path's end": "C2 4.60 9.78 13.12; C3 7.69 9.75 13.13; Si19 6.14 8.83 12.56; C47 6.15 8.86 10.65; H231 8.11 7.69 15.48; Al233 5.75 6.91 14.08; C234 8.63 6.80 15.83; H235 8.34 6.59 16.86; H236 8.39 5.95 15.20; H237 9.70 6.98 15.78; C238 5.92 4.96 13.96; H239 5.98 4.53 14.96; H240 5.05 4.50 13.47; H241 6.80 4.64 13.40; C242 5.14 7.61 15.82; H243 5.32 6.89 16.62; H244 5.62 8.55 16.10; H245 4.06 7.81 15.80"}, "run_times": ["relaxations with the learned potential PET-MAD and D3(BJ) (232 atoms): 38 s on 8 vCPUs (Intel Xeon).", "search for the step's paths with the learned potential PET-MAD and D3(BJ) (245 atoms): 1,441 s on 16 vCPUs (AMD EPYC).", "r²SCAN+rVV10 relaxation in our DFT code, with the learned potential PET-MAD choosing the steps, 4 runs (232 to 245 atoms): 75 to 295 s each on 16 vCPUs (AMD EPYC).", "r²SCAN+rVV10 single point in our DFT code, with a search for lower electronic states, 7 runs (232 to 245 atoms): 129 to 290 s each on 16 vCPUs (AMD EPYC).", "r²SCAN+rVV10 relaxation of a molecule in our DFT code, with the learned potential PET-MAD choosing the steps, 2 runs (5 to 13 atoms): 23 to 50 s each on 8 vCPUs (AMD EPYC, Intel Xeon).", "r²SCAN+rVV10 single point of a molecule in our DFT code, with a search for lower electronic states, 2 runs (5 to 13 atoms): 24 to 34 s each on 8 vCPUs (AMD EPYC, Intel Xeon).", "r²SCAN+rVV10 search for saddles and their ends in our DFT code, with the learned potential PET-MAD choosing the steps (245 atoms): 1,723 s on 16 vCPUs (AMD EPYC).", "rev-vdW-DF2 single point of a molecule in our DFT code, with a search for lower electronic states, 2 runs (5 to 13 atoms): 16 to 31 s each on 8 vCPUs (AMD EPYC, Intel Xeon).", "RPBE single point of a molecule in our DFT code, with a search for lower electronic states, 2 runs (5 to 13 atoms): 10 to 11 s each on 8 vCPUs (AMD EPYC, Intel Xeon).", "HSE06-D3(BJ) single point of a molecule in our DFT code, with a search for lower electronic states, 2 runs (5 to 13 atoms): 11 to 24 s each on 8 vCPUs (AMD EPYC).", "ωB97M-V single point of a molecule in our DFT code, with a search for lower electronic states, 2 runs (5 to 13 atoms): 49 to 51 s each on 8 vCPUs (AMD EPYC, Intel Xeon).", "rev-vdW-DF2 single point in our DFT code, with a search for lower electronic states (232 atoms): 79 s on 16 vCPUs (AMD EPYC).", "RPBE single point in our DFT code, with a search for lower electronic states (232 atoms): 70 s on 16 vCPUs (AMD EPYC).", "HSE06-D3(BJ) single point in our DFT code, with a search for lower electronic states (232 atoms): 25 s on one H200.", "ωB97M-V single point in our DFT code, with a search for lower electronic states (232 atoms): 76 s on one H200.", "rev-vdW-DF2 single points on 4 structures in our DFT code, with a search for lower electronic states (245 atoms): 438 s on 16 vCPUs (AMD EPYC).", "RPBE single points on 4 structures in our DFT code, with a search for lower electronic states (245 atoms): 367 s on 16 vCPUs (AMD EPYC).", "HSE06-D3(BJ) single points on 4 structures in our DFT code, with a search for lower electronic states (245 atoms): 97 s on one H200.", "ωB97M-V single points on 4 structures in our DFT code, with a search for lower electronic states (245 atoms): 333 s on one H200.", "r²SCAN+rVV10 force constants by finite differences in our DFT code, 5 runs (232 to 245 atoms): 612 to 2,158 s each on 16 vCPUs (AMD EPYC).", "r²SCAN+rVV10 force constants by finite differences in our DFT code, 2 runs (5 to 13 atoms): 143 to 209 s each on 8 vCPUs (AMD EPYC, Intel Xeon).", "single points of a molecule or a capped cluster in HSE06-D3(BJ), ωB97M-V, r²SCAN+rVV10, in a triple-zeta basis, in our DFT code, 7 runs (5 to 27 atoms): 4 to 39 s each on 8 vCPUs (AMD EPYC, Intel Xeon).", "CCSD(T) of a molecule or a capped cluster in a triple-zeta basis, with MP2 in a quadruple-zeta one, in our DFT code, 3 runs (5 to 14 atoms): 7 to 38 s each on 8 vCPUs (AMD EPYC, Intel Xeon).", "CCSD(T) of a molecule or a capped cluster in a triple-zeta basis, with MP2 in a quadruple-zeta one, in our DFT code, 4 runs (22 to 27 atoms): 72 to 151 s each on 16 vCPUs (AMD EPYC)."]}